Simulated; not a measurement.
{"film": "organosilicate glass (SiCOH) with two methyl groups to three Si", "guest": "Pd", "method": "Plane-wave PAW DFT in our DFT code, at Γ, in fixed periodic cells with one added atom of the guest. Many starts were proposed by a learned potential, and r²SCAN found every structure here, with a cutoff of 330 eV, coarse grids and a held total spin. Energies are single points at those structures, with a free spin and the program's search for lower electronic states, in r²SCAN, r²SCAN+rVV10 and PBEsol at 570 eV, and in HSE06 and DD-PBE0 at 510 eV. (The cutoffs are smooth, and the program's warnings quote their upper ends, 10% higher.) Another method may prefer another site, spin or path than r²SCAN's. DD-PBE0 is PBE0 with 1/ε∞ of exact exchange, here 0.48. A full shell with a wide gap was tested for a magnetic state only in r²SCAN. There is no spin–orbit coupling, and no thermal or zero-point term. A cell's highest filled and lowest empty Kohn–Sham levels are given where they lie at the guest, shifted for its images, which can put them outside the gap.", "cells": "The film is modelled by 5 periodic cells, with no surface, which were chosen from 12 for a low energy and a wide gap. Each was built from chosen groups, with no dangling bond, by Wooten, Winer and Weaire's bond switching on our own rough springs, at a chosen 1.45 g/cm³, so its chemistry is assumed, and a deposited film has more defects. The learned potential PET-MAD-S 1.6 then relaxed each, with or without a brief anneal, and kept whichever of 50 or more local disturbances lowered it, and r²SCAN+rVV10 relaxed it to zero stress. This record uses 4 of them.", "check_against_measurements": "We found no measured energy of solution or charge level to check these against. Ten ions' bonds in silica, two silicate glasses and As₂Se₃ were a mean of 3.7% from those in X-ray absorption, and mostly too long, which missed our mark of 3%. The measured ions have compensating charges nearby, which these lack, and six are in a glass of another composition.", "known_errors": "Cells scatter by a median 0.14 eV, and in 10 trials another seed's first search moved the stablest energy by a mean of 0.15 eV (each about 6% of a typical one), and at worst by 0.65 eV. In cells four times as large, 9 energies at charge +1 moved by a mean of 0.02 eV (about 1%), 16 at +2 by 0.10 eV (2%), and 10 at higher charges by 0.25 eV (5%), and at worst by 0.53 eV. About a tenth of charged sites have a potential that is centred away from the guest, and can be further off. VASP's r²SCAN, at the same structures, differed from 21 energies of solution by a mean of 0.04 eV (1.5%). A search twice as hard found a site over 0.1 eV lower for 16 of 81 charges, and ended that much higher for 3. Real films have rarer and deeper sites, and other defects, than a few small cells do, and their density may differ.", "film_alone": {"atoms_in_a_cell": {"Si": 27, "C": 18, "O": 45, "H": 54}, "density_g_per_cm3": 1.6, "r²SCAN_permittivity_at_Γ_as_a_median_of_three_cells": {"static": 3.08, "optical": 2.09}, "gap_at_Γ_eV": {"r²SCAN": 6.3, "r²SCAN+rVV10": 6.16, "PBEsol": 5.66, "HSE06": 7.13, "DD-PBE0": 9.95}}, "definitions": "An energy of solution is that of moving one atom from its own crystal (fcc Pd, relaxed in each semilocal method on a dense mesh), or from the vacuum, to the lowest site found in a cell. Any electrons go to or from the middle of that method's gap. A real contact sets another Fermi level, and each eV higher adds the charge × 1 eV, so a negative energy needn't mean that the metal dissolves. A charge is the whole cell's, and needn't be the guest's oxidation state. Its images are corrected by Kumagai and Oba's scheme. Charges from −1 to +2 were tried. A learned potential relaxed over 100 starts in a cell, in its voids and its bonds, and at each charge r²SCAN relaxed the lowest few and some others. In cell 1 r²SCAN also started from low sites found there for Pt. In cell 4 r²SCAN also started from low sites found there for Pt. The guest replaces no atom, so a slow reaction with the film could end lower. A charge has values only if r²SCAN leaves no loose electron, hole or spin in the film in at least half of the cells, though the film's own bonds may take up or give a pair of electrons. A level under 0 or over the gap lies in a band. Two of the film's atoms count as bonded up to 0.33 Å over their covalent radii's sum, unless both are Si, Ge, B or P and they share two or more N, O or C neighbours. A bond is listed as broken or made only if their distance also changes by over 0.5 Å, and a metal's contacts with metals, Si or Ge aren't listed.", "stablest_charge_at_mid-gap": {"r²SCAN": "0", "r²SCAN+rVV10": "0", "PBEsol": "0", "HSE06": "0", "DD-PBE0": "+1"}, "its_mean_energy_of_solution_eV": {"from_its_crystal": {"r²SCAN": 2.26, "r²SCAN+rVV10": 2.32, "PBEsol": 2.29}, "from_the_free_atom": {"r²SCAN": -1.84, "r²SCAN+rVV10": -2.12, "PBEsol": -2.15, "HSE06": -0.96, "DD-PBE0": -0.96}}, "references'_moments_μB": {"an_atom_of_its_crystal": {"r²SCAN": 0.4, "r²SCAN+rVV10": 0.4, "PBEsol": 0.2}}, "mean_charge_levels_over_the_valence_edge_eV": {"r²SCAN": {"+2/+1": 0.38, "+1/0": 2.23, "0/−1": 5.52}, "r²SCAN+rVV10": {"+2/+1": 0.38, "+1/0": 2.28, "0/−1": 5.53}, "PBEsol": {"+2/+1": 0.6, "+1/0": 1.52, "0/−1": 5.18}, "HSE06": {"+2/+1": 0.92, "+1/0": 3.1, "0/−1": 6.2}, "DD-PBE0": {"+2/+1": 2.16, "+1/0": 5.44, "0/−1": 8.04}}, "methods_agree_on": {"the_stablest_charge": false, "the_sign_from_its_crystal": true, "the_sign_from_the_free_atom": true}, "by_charge": {"−1": {"mean_from_its_crystal_eV": {"r²SCAN": 4.63, "r²SCAN+rVV10": 4.78, "PBEsol": 4.64}, "mean_from_the_free_atom_eV": {"r²SCAN": 0.54, "r²SCAN+rVV10": 0.33, "PBEsol": 0.2, "HSE06": 1.67, "DD-PBE0": 2.57}, "r²SCAN_lowest_sites": {"cell 1": {"from_its_crystal_eV": 4.54, "charge_correction_in_that_eV": 0.52, "film's_bonds_changed": {"broken": {"Si–C": 1}}, "neighbours_Å": "C 2.09, Si 2.25", "guest's_Bader_charge_e": -0.39, "cell's_moment_μB": 1.0, "guest's_Hirshfeld_moment_μB": 0.47, "highest_filled_level": {"over_the_film's_valence_edge_eV": 5.29, "share_on_the_guest": 0.39}, "lowest_empty_level": {"over_the_film's_valence_edge_eV": 6.43, "share_on_the_guest": 0.41}, "atoms_within_3.6_Å_of_the_guest_xyz": "C 1.36 -1.11 -1.14; Si -1.13 -0.98 1.67; H 0.41 2.16 1.17; H -1.97 -0.39 -1.59; H -0.84 1.95 -1.46; H 1.50 -0.59 -2.10; H 2.32 -1.18 -0.63; H 0.98 -2.11 -1.36; H 0.67 1.64 -2.31; C -0.03 2.43 -2.02; H -1.28 2.61 1.27; C -0.33 2.66 1.80; H 2.67 -0.83 1.79; O -1.78 -2.49 1.34; O -0.26 -1.32 3.06; O -2.47 -0.19 2.36; H 0.49 3.11 -1.35; H -0.43 2.07 2.71"}, "cell 2": {"from_its_crystal_eV": 4.69, "charge_correction_in_that_eV": 0.54, "film's_bonds_changed": {"broken": {"Si–C": 1}}, "neighbours_Å": "C 2.09, Si 2.24", "guest's_Bader_charge_e": -0.44, "cell's_moment_μB": 1.0, "guest's_Hirshfeld_moment_μB": 0.46, "highest_filled_level": {"over_the_film's_valence_edge_eV": 5.34, "share_on_the_guest": 0.37}, "lowest_empty_level": {"over_the_film's_valence_edge_eV": 6.49, "share_on_the_guest": 0.39}, "atoms_within_3.6_Å_of_the_guest_xyz": "C 1.23 -0.47 -1.63; Si 0.80 -0.21 2.08; H -1.69 1.60 0.36; H -1.83 -1.70 0.53; H 0.57 -0.68 -2.49; H 1.87 0.37 -1.88; H 0.96 2.51 -0.23; H 1.83 -1.36 -1.44; H -2.19 -1.64 -1.18; C -2.58 -1.98 -0.22; O 2.48 -0.35 2.18; H -2.29 -0.45 2.43; O 0.33 -1.55 2.97; O 0.51 1.03 3.19; C -2.67 2.11 0.26; H -1.68 0.00 -3.00"}, "cell 3": {"from_its_crystal_eV": 4.63, "charge_correction_in_that_eV": 0.54, "film's_bonds_changed": {"broken": {"Si–C": 1}}, "neighbours_Å": "C 2.10, Si 2.24", "guest's_Bader_charge_e": -0.46, "cell's_moment_μB": 1.0, "guest's_Hirshfeld_moment_μB": 0.48, "highest_filled_level": {"over_the_film's_valence_edge_eV": 5.24, "share_on_the_guest": 0.4}, "lowest_empty_level": {"over_the_film's_valence_edge_eV": 6.42, "share_on_the_guest": 0.42}, "atoms_within_3.6_Å_of_the_guest_xyz": "C -0.89 0.85 -1.70; Si -1.27 -0.27 1.82; H -0.10 1.33 -2.28; H -1.36 0.07 -2.31; H -1.65 1.59 -1.45; H 1.89 2.21 -0.88; H 0.85 -0.98 -2.79; H 1.35 -1.23 2.48; H 3.04 0.97 -0.39; H -0.42 -3.23 0.00; O -2.70 0.62 1.75; H -1.35 3.02 0.35; O -1.85 -1.83 2.15; H 2.48 -0.70 -2.19; O -0.72 0.20 3.36; C 2.80 2.03 -0.30; H 2.55 2.24 0.74"}, "cell 4": {"from_its_crystal_eV": 4.66, "charge_correction_in_that_eV": 0.55, "film's_bonds_changed": {"broken": {"Si–C": 1}}, "neighbours_Å": "C 2.10, Si 2.24", "guest's_Bader_charge_e": -0.49, "cell's_moment_μB": 1.0, "guest's_Hirshfeld_moment_μB": 0.47, "highest_filled_level": {"over_the_film's_valence_edge_eV": 5.23, "share_on_the_guest": 0.4}, "lowest_empty_level": {"over_the_film's_valence_edge_eV": 6.41, "share_on_the_guest": 0.41}, "atoms_within_3.6_Å_of_the_guest_xyz": "C -0.02 0.22 -2.08; Si 1.01 -1.81 0.84; H 0.46 1.17 -2.34; H 1.93 1.61 0.88; H -1.06 0.24 -2.43; H 0.50 -0.60 -2.58; H -2.62 1.26 -0.92; H -1.08 3.00 -0.49; O 1.50 -2.91 -0.34; O 0.13 -2.85 1.84; O 2.45 -1.65 1.70; H -0.06 3.31 0.91; H -1.99 0.42 2.80; H -3.50 -0.16 -0.41; H 2.89 0.22 -2.01"}}}, "0": {"mean_from_its_crystal_eV": {"r²SCAN": 2.26, "r²SCAN+rVV10": 2.32, "PBEsol": 2.29}, "mean_from_the_free_atom_eV": {"r²SCAN": -1.84, "r²SCAN+rVV10": -2.12, "PBEsol": -2.15, "HSE06": -0.96, "DD-PBE0": -0.49}, "r²SCAN_lowest_sites": {"cell 1": {"from_its_crystal_eV": 2.33, "film's_bonds_changed": {"broken": {"Si–C": 1}}, "neighbours_Å": "C 2.01, H 2.11, Si 2.24", "guest's_Bader_charge_e": -0.36, "cell's_moment_μB": 0, "highest_filled_level": {"over_the_film's_valence_edge_eV": 1.9, "share_on_the_guest": 0.66}, "lowest_empty_level": {"over_the_film's_valence_edge_eV": 5.31, "share_on_the_guest": 0.33}, "atoms_within_3.6_Å_of_the_guest_xyz": "C 0.71 -1.59 -1.00; H 0.77 1.72 0.96; Si -1.01 -1.42 1.41; H -1.01 2.08 0.81; H -0.74 1.44 -1.87; H 0.64 -1.27 -2.05; H 1.75 -1.67 -0.69; C -0.12 2.15 1.45; H 0.22 -2.55 -0.90; H -1.91 -0.87 -1.91; H -0.29 1.61 2.38; H 0.82 1.17 -2.67; C 0.11 1.93 -2.36; O -2.32 -0.60 1.99; H 0.59 2.61 -1.66; O -0.07 -1.76 2.71; O -1.56 -2.87 0.88; H 2.91 -1.16 1.51; H 1.90 0.24 3.02"}, "cell 2": {"from_its_crystal_eV": 2.24, "film's_bonds_changed": {"broken": {"Si–C": 1}}, "neighbours_Å": "C 2.02, H 2.05, H 2.19, Si 2.23", "guest's_Bader_charge_e": -0.37, "cell's_moment_μB": 0, "highest_filled_level": {"over_the_film's_valence_edge_eV": 2.07, "share_on_the_guest": 0.65}, "lowest_empty_level": {"over_the_film's_valence_edge_eV": 5.55, "share_on_the_guest": 0.33}, "atoms_within_3.6_Å_of_the_guest_xyz": "C 1.03 -1.66 -0.53; H -0.43 1.99 0.22; H -1.96 0.96 0.19; Si 0.97 -0.44 1.95; H 0.42 -1.99 -1.38; C -1.54 1.98 0.27; H 2.03 -1.39 -0.86; H 1.52 2.11 -0.65; H 1.09 -2.48 0.18; H -1.84 -1.99 0.58; H -2.14 -1.75 -1.15; O 0.65 0.84 2.95; H -1.78 2.32 1.28; O 0.37 -1.75 2.71; H -2.26 -0.65 2.27; O 2.61 -0.62 1.93; C -2.53 -2.21 -0.24"}, "cell 3": {"from_its_crystal_eV": 2.19, "film's_bonds_changed": {"broken": {"Si–C": 1}}, "neighbours_Å": "C 2.02, Si 2.23, O 2.44, O 2.48", "guest's_Bader_charge_e": -0.35, "cell's_moment_μB": 0, "highest_filled_level": {"over_the_film's_valence_edge_eV": 2.15, "share_on_the_guest": 0.74}, "lowest_empty_level": {"over_the_film's_valence_edge_eV": 5.83, "share_on_the_guest": 0.32}, "atoms_within_3.6_Å_of_the_guest_xyz": "C -0.41 -1.81 -0.78; Si 1.90 -0.54 -1.02; O -0.12 2.03 1.35; H -1.47 -1.68 -1.04; O -2.19 0.52 1.04; H -0.31 -2.52 0.05; H 0.12 -2.20 -1.65; Si -1.76 2.08 1.24; H 2.39 0.18 2.01; O 2.58 -1.87 -0.36; O 3.05 0.64 -0.84; O 1.83 -0.77 -2.67; Si 0.80 1.87 2.73; Si -2.84 -0.67 1.98; H -3.32 0.45 -1.24; C 2.46 1.23 2.30"}, "cell 4": {"from_its_crystal_eV": 2.27, "film's_bonds_changed": {"broken": {"Si–C": 1}}, "neighbours_Å": "C 2.01, Si 2.24, O 2.32", "guest's_Bader_charge_e": -0.33, "cell's_moment_μB": 0, "highest_filled_level": {"over_the_film's_valence_edge_eV": 2.15, "share_on_the_guest": 0.73}, "lowest_empty_level": {"over_the_film's_valence_edge_eV": 5.59, "share_on_the_guest": 0.34}, "atoms_within_3.6_Å_of_the_guest_xyz": "C -1.09 -0.75 -1.51; Si -2.03 0.41 0.86; O 1.78 0.73 1.30; H -0.51 -1.64 -1.78; H 1.38 0.29 -2.08; H -1.04 -0.01 -2.31; H -2.13 -1.03 -1.39; H 2.82 0.10 -1.06; O 0.75 2.97 0.46; O -1.90 1.59 2.00; H 1.31 -2.28 1.81; Si 1.45 2.29 1.73; C 2.47 0.36 -2.05; H 2.38 -2.21 0.40; O -2.70 -0.87 1.63; H -0.63 2.28 -2.28; O -3.20 0.96 -0.15; C 2.33 -2.06 1.48; Si 2.84 -0.37 1.96"}}}, "+1": {"mean_from_its_crystal_eV": {"r²SCAN": 3.18, "r²SCAN+rVV10": 3.12, "PBEsol": 3.61}, "mean_from_the_free_atom_eV": {"r²SCAN": -0.92, "r²SCAN+rVV10": -1.32, "PBEsol": -0.84, "HSE06": -0.5, "DD-PBE0": -0.96}, "r²SCAN_lowest_sites": {"cell 1": {"from_its_crystal_eV": 3.14, "charge_correction_in_that_eV": 0.48, "film's_bonds_changed": "none", "neighbours_Å": "H 2.09, O 2.19, O 2.22, O 2.64, O 2.64", "guest's_Bader_charge_e": 0.65, "cell's_moment_μB": 1.0, "guest's_Hirshfeld_moment_μB": 0.82, "highest_filled_level": {"over_the_film's_valence_edge_eV": 0.63, "share_on_the_guest": 0.85}, "lowest_empty_level": {"over_the_film's_valence_edge_eV": 2.09, "share_on_the_guest": 0.77}, "atoms_within_3.6_Å_of_the_guest_xyz": "H 0.25 1.98 0.62; O -0.82 0.24 -2.01; O 0.36 -0.87 2.00; H 1.89 1.78 -0.15; O -2.15 -0.61 1.41; O -0.23 -2.18 -1.48; C 1.33 2.23 0.67; Si -1.13 -0.57 2.67; H 1.73 1.86 1.62; Si -0.40 -1.19 -2.76; Si 1.42 -2.13 1.74; O 2.64 -1.46 0.92; Si -1.15 1.75 -2.57; O 0.64 -3.19 0.79; O -1.11 0.96 3.18"}, "cell 2": {"from_its_crystal_eV": 3.18, "charge_correction_in_that_eV": 0.48, "film's_bonds_changed": "none", "neighbours_Å": "O 2.22, O 2.23, O 2.34, O 2.46", "guest's_Bader_charge_e": 0.65, "cell's_moment_μB": 1.0, "guest's_Hirshfeld_moment_μB": 0.82, "highest_filled_level": {"over_the_film's_valence_edge_eV": 0.86, "share_on_the_guest": 0.85}, "lowest_empty_level": {"over_the_film's_valence_edge_eV": 2.44, "share_on_the_guest": 0.78}, "atoms_within_3.6_Å_of_the_guest_xyz": "O 1.20 0.78 -1.70; O -0.73 -1.08 1.80; O -2.00 -0.43 -1.14; O 2.35 0.49 0.57; O -0.37 2.37 1.40; Si 2.50 1.34 -0.83; Si 0.59 -2.05 2.14; O 1.00 -2.76 0.75; Si -1.45 -1.60 -2.18; O -0.74 -2.74 -1.27; O -2.36 2.03 -0.31; Si -2.00 2.23 1.27; O -0.33 -0.87 -3.11; O -2.49 0.85 1.99; Si 0.99 0.04 -3.17; O 1.77 -1.03 2.61; Si 2.49 0.35 2.19; Si -3.11 0.77 -1.01; Si -2.08 -0.57 2.63; Si 0.69 -3.34 -0.74"}, "cell 3": {"from_its_crystal_eV": 3.19, "charge_correction_in_that_eV": 0.48, "film's_bonds_changed": "none", "neighbours_Å": "O 2.23, O 2.27, O 2.38, O 2.45", "guest's_Bader_charge_e": 0.65, "cell's_moment_μB": 1.0, "guest's_Hirshfeld_moment_μB": 0.83, "highest_filled_level": {"over_the_film's_valence_edge_eV": 0.33, "share_on_the_guest": 0.87}, "lowest_empty_level": {"over_the_film's_valence_edge_eV": 2.05, "share_on_the_guest": 0.79}, "atoms_within_3.6_Å_of_the_guest_xyz": "O -0.61 1.16 -1.80; O 0.07 -1.52 1.69; O -1.84 0.80 1.30; O 1.43 -0.30 -1.97; H 2.09 1.16 1.16; Si 0.88 1.14 -2.56; O -2.37 -1.68 0.64; Si -2.96 -0.16 0.56; Si -1.13 -2.57 1.17; O -2.99 0.34 -0.98; Si -2.24 1.24 -2.11; Si -1.31 1.53 2.69; Si 0.35 -0.99 3.25; O -0.34 0.45 3.42; O 1.76 2.33 -1.92; O -0.58 -3.51 0.00; C 2.32 2.06 1.74; O -0.43 2.80 2.22"}, "cell 4": {"from_its_crystal_eV": 3.21, "charge_correction_in_that_eV": 0.47, "film's_bonds_changed": "none", "neighbours_Å": "O 2.12, O 2.16, O 2.51", "guest's_Bader_charge_e": 0.67, "cell's_moment_μB": 1.0, "guest's_Hirshfeld_moment_μB": 0.85, "highest_filled_level": {"over_the_film's_valence_edge_eV": 0.2, "share_on_the_guest": 0.94}, "lowest_empty_level": {"over_the_film's_valence_edge_eV": 1.69, "share_on_the_guest": 0.8}, "atoms_within_3.6_Å_of_the_guest_xyz": "O 0.83 -1.33 -1.43; O -0.77 1.52 1.33; O 1.21 2.20 -0.08; H -2.89 -0.45 0.25; Si 0.33 2.75 1.17; H -2.21 -1.08 1.76; O 2.13 0.83 -2.07; C -2.87 -0.33 1.33; O -0.79 -3.07 -0.34; Si -0.07 -2.72 -1.75; Si 2.19 -0.77 -2.26; Si -2.35 1.36 1.85; Si 2.25 2.27 -1.34"}}}, "+2": {"mean_from_its_crystal_eV": {"r²SCAN": 5.95, "r²SCAN+rVV10": 5.82, "PBEsol": 5.83}, "mean_from_the_free_atom_eV": {"r²SCAN": 1.86, "r²SCAN+rVV10": 1.38, "PBEsol": 1.39, "HSE06": 2.15, "DD-PBE0": 1.85}, "r²SCAN_lowest_sites": {"cell 1": {"from_its_crystal_eV": 5.73, "charge_correction_in_that_eV": 1.67, "film's_bonds_changed": {"broken": {"Si–C": 1}, "made": {"Si–O": 1}}, "neighbours_Å": "C 1.97, O 2.24, O 2.25, O 2.39", "guest's_Bader_charge_e": 0.63, "cell's_moment_μB": 0, "highest_filled_level": {"over_the_film's_valence_edge_eV": -0.46, "share_on_the_guest": 0.84}, "lowest_empty_level": {"over_the_film's_valence_edge_eV": 1.79, "share_on_the_guest": 0.51}, "atoms_within_3.6_Å_of_the_guest_xyz": "C -0.95 0.70 -1.58; O 0.15 -1.96 -1.08; O -0.92 1.26 1.63; O 1.18 0.00 2.08; H -0.13 1.03 -2.22; H -1.57 1.53 -1.25; H -1.54 -0.09 -2.03; O -2.10 -1.99 0.35; H 2.41 0.02 -1.84; Si 0.13 0.97 2.88; Si -0.95 -2.93 -0.27; O -3.15 0.40 0.52; Si -2.55 1.50 1.51; Si 1.53 -2.27 -1.97; Si 2.77 -0.41 2.03; O 2.77 -1.75 1.16; C 2.17 -0.69 -2.63"}, "cell 2": {"from_its_crystal_eV": 5.74, "charge_correction_in_that_eV": 1.42, "film's_bonds_changed": {"broken": {"Si–C": 1}, "made": {"Si–O": 1}}, "neighbours_Å": "H 1.78, C 1.99, O 2.14, O 2.39", "guest's_Bader_charge_e": 0.56, "cell's_moment_μB": 0, "highest_filled_level": {"over_the_film's_valence_edge_eV": -0.88, "share_on_the_guest": 0.78}, "lowest_empty_level": {"over_the_film's_valence_edge_eV": 2.13, "share_on_the_guest": 0.45}, "atoms_within_3.6_Å_of_the_guest_xyz": "H -1.50 -0.38 -0.87; C -0.36 1.75 -0.89; O 2.09 0.41 -0.20; C -2.11 -0.90 -0.04; O 0.16 -1.98 1.34; H -0.01 2.47 -0.15; H 0.24 1.78 -1.80; H -1.42 1.86 -1.10; H -2.75 -0.17 0.44; Si -1.47 -2.19 1.16; Si 2.61 -0.85 -1.21; O 2.00 -2.18 -0.52; H 0.93 -0.39 -2.96; O 1.74 1.77 1.98; H -2.73 -1.46 -0.75; Si 1.68 -2.62 1.03; Si 2.88 1.34 0.94; H -0.80 -2.20 -2.53; C 1.98 -0.67 -2.92"}, "cell 3": {"from_its_crystal_eV": 6.15, "charge_correction_in_that_eV": 1.89, "film's_bonds_changed": {"broken": {"Si–C": 1}, "made": {"Si–O": 1}}, "neighbours_Å": "C 1.98, O 2.15, O 2.15", "guest's_Bader_charge_e": 0.6, "cell's_moment_μB": 0, "highest_filled_level": {"over_the_film's_valence_edge_eV": -0.86, "share_on_the_guest": 0.83}, "lowest_empty_level": {"over_the_film's_valence_edge_eV": 1.78, "share_on_the_guest": 0.49}, "atoms_within_3.6_Å_of_the_guest_xyz": "C 0.87 0.77 1.60; O -1.60 -0.81 1.18; O 1.56 0.74 -1.29; H 1.88 0.37 1.58; H 0.83 1.85 1.45; H 0.32 0.45 2.48; O 0.03 -1.00 -2.47; H -2.26 1.82 -0.46; Si 1.54 -0.40 -2.50; O 2.24 -2.12 0.46; Si -2.74 0.41 1.50; Si -1.36 -2.31 1.85; O 0.24 -2.39 2.21; C -3.11 1.26 -0.08; O -2.01 1.30 2.62; H -3.41 0.54 -0.85; Si 2.71 1.99 -1.18"}, "cell 4": {"from_its_crystal_eV": 6.19, "charge_correction_in_that_eV": 1.69, "film's_bonds_changed": {"broken": {"Si–C": 1}, "made": {"Si–O": 1}}, "neighbours_Å": "H 1.77, H 1.91, C 2.00, H 2.23, O 2.34", "guest's_Bader_charge_e": 0.52, "cell's_moment_μB": 0, "highest_filled_level": {"over_the_film's_valence_edge_eV": -1.56, "share_on_the_guest": 0.76}, "lowest_empty_level": {"over_the_film's_valence_edge_eV": 1.57, "share_on_the_guest": 0.42}, "atoms_within_3.6_Å_of_the_guest_xyz": "H 0.06 -1.60 -0.77; H 0.44 1.46 1.15; C 1.57 -0.79 0.96; H 0.42 2.10 -0.62; C -0.91 -2.07 -0.36; O -1.86 0.84 -1.14; C 0.47 2.34 0.45; H 1.16 -1.51 1.67; H 2.19 -1.27 0.20; H 2.10 0.01 1.46; H -1.42 -2.26 -1.31; Si -2.27 -1.77 0.90; H -0.46 -3.00 -0.01; O -2.97 -0.30 0.89; Si -2.94 1.12 0.11; H 1.45 2.79 0.63; O -0.32 0.44 -3.18; O -2.24 2.22 1.07; Si -1.86 0.50 -2.73; H 2.93 0.94 -1.52; O -1.65 -2.06 2.36"}}}}, "run_times": ["the guest's starting places, by geometry alone, 4 runs: 12 to 15 s each on 4 vCPUs (AMD EPYC 9755).", "relaxations with a learned potential, and not DFT, 32 runs (145 atoms): 7 to 36 s each on one shared H100.", "relaxations at each charge, in r²SCAN at the searches' cutoff, in our DFT code, 4 runs (145 atoms): 146 to 169 s each on one H100.", "relaxations at each charge, in r²SCAN at the searches' cutoff, in our DFT code, 8 runs (145 atoms): 80 to 942 s each on 4 vCPUs (AMD EPYC 9755).", "relaxations of the film with the guest taken out, in r²SCAN at the searches' cutoff, in our DFT code, 5 runs (144 atoms): 361 to 699 s each on 4 vCPUs (AMD EPYC 9755).", "single points in r²SCAN, with the search for lower states, in our DFT code, 3 runs (144 atoms): 44 to 61 s each on 8 vCPUs (AMD EPYC 9755).", "single points in r²SCAN, then r²SCAN+rVV10, then PBEsol, with the search for lower states, in our DFT code, 20 runs (144 to 145 atoms): 49 to 339 s each on 8 vCPUs (AMD EPYC, AMD EPYC 9755).", "single points in HSE06, then DD-PBE0, with the search for lower states, in our DFT code, 4 runs (144 atoms): 18 to 22 s each on one H200.", "single points in HSE06, then DD-PBE0, with the search for lower states, in our DFT code, 12 runs (145 atoms): 693 to 1,169 s each on 16 vCPUs (AMD EPYC 9755, Intel Xeon 6975P-C, Intel Xeon Platinum 8488C).", "single points in HSE06, then DD-PBE0, with the search for lower states, in our DFT code, 4 runs (145 atoms): 31 to 62 s each on one H100.", "the free atom in r²SCAN, in our DFT code (1 atoms): 465 s on 8 vCPUs (AMD EPYC).", "the free atom in r²SCAN+rVV10, in our DFT code (1 atoms): 400 s on 8 vCPUs (AMD EPYC).", "the free atom in PBEsol, in our DFT code (1 atoms): 123 s on 8 vCPUs (AMD EPYC).", "the free atom in HSE06, in our DFT code (1 atoms): 120 s on 8 vCPUs (AMD EPYC).", "the free atom in DD-PBE0, in our DFT code (1 atoms): 220 s on 8 vCPUs (AMD EPYC 9755).", "the guest's own crystal, relaxed in r²SCAN, in our DFT code (1 atoms): 10 s on 8 vCPUs (AMD EPYC).", "the guest's own crystal, relaxed in r²SCAN+rVV10, in our DFT code (1 atoms): 13 s on 8 vCPUs (AMD EPYC).", "the guest's own crystal, relaxed in PBEsol, in our DFT code (1 atoms): 11 s on 8 vCPUs (AMD EPYC)."]}